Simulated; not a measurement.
{"formula": "PtSi", "space_group": "Pnma", "property": "plasma frequency and Fermi velocity", "method": {"name": "r²SCAN", "program": "The DFT code and BoltzTraP2 26.3.1", "known_error": "In our tests on 28 metals, its plasma frequencies missed the measured ones by 13% in the median and were mostly too high, most of all in the magnets Fe and FeSn, at 1.7 and 2.6 times the measured."}, "notes": ["BoltzTraP2 interpolated the bands from 1917 irreducible k-points. The sums over the Fermi surface are at 300 K, without spin–orbit coupling. The plasma frequency is Drude's, unscreened. All electrons are taken to have one mean free path λ, which isn't calculated. Correlations that make electrons heavier are left out."], "structure": {"cell": {"a": 5.614, "b": 3.609, "c": 5.955}, "sites": [["Pt", "4c", 0.0065, 0.25, 0.194], ["Si", "4c", 0.3219, 0.25, 0.9176]], "relaxed_in": "r²SCAN", "starting_structure": "a measured one from the Crystallography Open Database"}, "values": {"plasma_frequency_eV": 4.84, "rms_fermi_velocity_1e5_m_per_s": 7.84, "resistivity_times_mean_free_path_1e-16_ohm_m2": 17.1, "lowest_plasma_frequency_eV": 4.58, "highest_plasma_frequency_eV": 4.99, "resistivity_times_mean_free_path_along_best_axis_1e-16_ohm_m2": 15.4, "resistivity_times_mean_free_path_along_worst_axis_1e-16_ohm_m2": 19.2}, "measured": ["Measured on PtSi (Pnma): plasma energy 3.69 eV (film, IR ellipsometry)."], "ground_state": {"method": "r²SCAN", "program": "dft", "energy_above_hull_meV_per_atom": 0, "magnetic_order": "none"}, "notes_on_the_results": {"notes": ["The plasma frequency is 4.99 eV along a, 4.95 along b and 4.58 along c, with a root mean square of 4.84.", "The resistivity times λ is 15.4 × 10⁻¹⁶ Ω m² along a, 17.2 along b and 19.2 along c, with a harmonic mean of 17.1."]}, "run_times": {"this_property": ["r²SCAN single point with band energies (8 atoms, 400 k-points, bands at 117 k-points): 10 s on 4 vCPUs (AMD EPYC).", "r²SCAN single point with band energies, 7 runs (8 atoms, 400 k-points): from 9 s (bands at 287 k-points) to 28 s (bands at 958 k-points) on 16 vCPUs, summing to 2.1 min.", "BoltzTraP2, band interpolation and Boltzmann transport, 4 runs (8 atoms, 4 bands): from 9 s (117 irreducible k-points) to 31 s (1,917 irreducible k-points) on 4 vCPUs (AMD EPYC), summing to 61 s.", "Together these used 38 vCPU-minutes."]}}